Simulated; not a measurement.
{"formula": "CaSe", "space_group": "Fm-3m", "property": "relaxed structure and ground state", "method": {"name": "r²SCAN", "program": "VASP 6.6.1", "in_general": "The crystal is relaxed with density functional theory in VASP, a plane-wave PAW code, using r²SCAN, a meta-GGA functional, with spin. DFT starts from a learned potential's guess (PET-MAD or PET-OMat) where that lies near the starting structure, and from the starting structure too where the guess goes far. A few collinear magnetic orders are tried wherever a moment survives, and the relaxation keeps the starting symmetry unless such an order lowers it. All this is at 0 K, for perfectly ordered crystals, without zero-point energy, spin–orbit coupling, a Hubbard U or long-range dispersion forces. VASP gives the energies, forces and stresses, and our own optimiser moves the atoms and the cell, with the stress corrected for the finite cutoff."}, "values": {"volume_Å3_per_atom": 26.1, "density_g_per_cm3": 3.79, "formation_energy_eV_per_atom": -2.325, "cohesive_energy_eV_per_atom": 4.64, "band_gap_eV": 2.52, "least_direct_gap_eV": 3.46, "magnetic_order": "none"}, "structure": {"cell": {"a": 5.932}, "sites": [["Ca", "4a", 0, 0, 0], ["Se", "4b", 0.5, 0.5, 0.5]], "relaxed_in": "r²SCAN", "starting_structure": "a measured one from the Crystallography Open Database", "before_relaxation": {"space_group": "Fm-3m", "cell": {"a": 5.91}, "sites": [["Ca", "4a", 0, 0, 0], ["Se", "4b", 0.5, 0.5, 0.5]]}}, "measured": ["Measured at an unlisted temperature: a = 5.910 Å (Wyckoff, Crystal Structures, volume 1, 1963; COD 9008607). That cell is probably in the old kX units, and so may be 0.2% too short. The relaxed volume is 1.1% larger."], "notes_on_the_results": {"notes": ["Relaxed CaSe: space group Fm-3m, 2 atoms in the primitive cell, 26.10 Å³ per atom, 3.79 g/cm³", "Neighbours: Ca has 6 Se at 2.97 Å [CaSe₆ octahedron]. Se has 6 Ca at 2.97 Å.", "Formation energy: −2.325 eV per atom, from fcc Ca (space group Fm-3m) and trigonal Se (space group P3_121).", "Cohesive energy: 4.64 eV per atom, from free atoms. The elements' own are Ca 2.09, Se 2.53. These all leave out spin–orbit coupling, which usually lowers a free atom's energy more than a bound one's, and so would probably lower the crystal's cohesive energy by up to about 0.06 eV per atom.", "Magnetism: no moments survive from a start with parallel spins.", "Band gap (r²SCAN): 2.52 eV, indirect, from Γ to X. The least direct gap is 3.46 eV, at X."]}, "run_times": {"this_calculation": ["The learned potential PET-MAD, first guess at the structure, which DFT may not use (2 atoms): 12 s on 4 vCPUs (Intel Xeon).", "VASP, r²SCAN single point, 2 runs (2 atoms): 10 s (7×7×7 k-mesh) and 11 s (5×5×5 k-mesh, spin-polarised, light settings) on 4 vCPUs (AMD EPYC).", "The learned potential PET-OMat, finite-difference Hessian to precondition DFT's relaxation (2 atoms): 8 s on 4 vCPUs (AMD EPYC).", "VASP, r²SCAN relaxation (2 atoms, 5×5×5 k-mesh, 3 steps): 25 s on 4 vCPUs (AMD EPYC).", "VASP, r²SCAN single point with band energies (2 atoms, 6×6×6 k-mesh, bands at 52 k-points): 21 s on 4 vCPUs (AMD EPYC).", "Together these used 5.8 vCPU-minutes."]}}